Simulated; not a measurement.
{"formula": "Ba2BiZrO6", "space_group": "P-1", "property": "phonon spectrum", "method": {"name": "harmonic phonons by finite displacements in r²SCAN", "program": "Our DFT code for the forces and phonopy 4.13 for the dynamical matrices, with our own scripts for the force constants, their interpolation and the sums", "known_error": "In our tests of r²SCAN, 11 of 136 crystals with a measured structure had an imaginary mode, and in 7 crystals whose lowest mode was at 20i to 73i cm⁻¹, VASP's lay within 9 cm⁻¹ of it. Those tests had phonopy's usual interpolation, and not this one, which hasn't been tested against measurement. It's least sure for the softest sound waves, which it can make too stiff or too soft, above all in layers, chains or molecules."}, "notes": ["The force constants are from frozen waves at 8 distinct wavevectors, on a superlattice that is at least 12 Å across.", "The electrons are smeared by 0.15 eV, which weakens any anomaly that comes from the Fermi surface.", "The zone's boundary is listed only where a wave doubles the cell.", "In a metal an imaginary mode can depend on the functional: in our test on a compound without moments, one of about 70i cm⁻¹ in r²SCAN was a real 75 in PBEsol.", "The k-points can move a metal's low modes far: in our tests a denser mesh raised one by half in one metal, and made a large imaginary one real in another.", "A negative frequency is an imaginary one.", "Wavevectors q are in the reciprocal axes of the conventional cell.", "The vibrations are calculated without spin–orbit coupling, which can shift them with such heavy atoms."], "caution": "Some of these results are doubtful; see the notes after them.", "structure": {"cell": {"a": 6.039, "b": 6.042, "c": 6.06, "alpha": 60.22, "beta": 60.16, "gamma": 89.91}, "sites": [["Ba", "2i", 0.2479, 0.7476, 0.5011], ["Bi", "1a", 0, 0, 0], ["Zr", "1e", 0.5, 0.5, 0], ["O", "2i", 0.2211, 0.2959, 0.999], ["O", "2i", 0.2416, 0.2749, 0.4841], ["O", "2i", 0.3097, 0.7935, 0.9705]], "relaxed_in": "r²SCAN", "starting_structure": "a calculated one from the Alexandria database"}, "values": {"has_imaginary_modes": true, "most_imaginary_frequency_cm-1": -455, "most_imaginary_at": "q = (0, 1/2, 0)", "highest_frequency_cm-1": 702, "optical_frequencies_at_gamma_cm-1": [36, 38, 95, 100, 101, 103, 108, 116, 161, 180, 183, 190, 199, 207, 237, 259, 263, 266, 324, 328, 340, 413, 415, 425, 506, 506, 702], "frequencies_at_zone_boundary_cm-1": {"q = (0, 1/2, 0)": [-455, 55, 70, 77, 77, 78, 85, 108, 121, 130, 132, 153, 154, 179, 179, 191, 208, 240, 259, 278, 287, 292, 302, 366, 388, 437, 440, 476, 479, 666], "q = (1/2, 0, 1/2)": [-455, 56, 74, 77, 78, 82, 87, 107, 126, 137, 146, 153, 163, 175, 185, 194, 215, 236, 246, 282, 293, 297, 308, 353, 376, 437, 443, 475, 482, 666], "q = (0, 1/2, 1/2)": [-452, 62, 67, 71, 81, 82, 88, 113, 121, 140, 147, 156, 164, 175, 186, 191, 216, 237, 243, 281, 295, 297, 308, 352, 376, 438, 443, 475, 481, 666], "q = (1/2, 0, 0)": [-452, 59, 67, 70, 79, 81, 84, 104, 122, 138, 143, 152, 154, 172, 177, 194, 208, 243, 253, 274, 290, 295, 302, 363, 389, 437, 440, 475, 478, 666], "q = (0, 0, 1/2)": [-40, 69, 70, 77, 77, 78, 99, 100, 110, 111, 160, 162, 177, 206, 206, 216, 225, 245, 264, 274, 286, 297, 298, 378, 380, 411, 413, 420, 509, 698], "q = (1/2, 1/2, 1/2)": [19, 72, 76, 78, 79, 94, 97, 99, 100, 110, 171, 174, 178, 209, 214, 215, 219, 232, 244, 272, 284, 301, 305, 375, 375, 406, 414, 420, 509, 697], "q = (1/2, 1/2, 0)": [38, 70, 75, 80, 83, 95, 97, 102, 104, 110, 163, 172, 188, 201, 207, 216, 226, 235, 236, 268, 288, 298, 310, 375, 375, 406, 411, 422, 510, 697]}, "dispersion_cm-1": {"(ζ, 0, 0)": {"ζ = 0": [0, 0, 0, 36, 38, 95, 100, 101, 103, 108, 116, 161, 180, 183, 190, 199, 207, 237, 259, 263, 266, 324, 328, 340, 413, 415, 425, 506, 507, 702], "ζ = 1/4*": [-223, 39, 49, 70, 81, 86, 90, 94, 101, 112, 113, 121, 168, 186, 193, 195, 224, 228, 247, 259, 265, 316, 323, 334, 374, 420, 425, 496, 497, 685], "ζ = 1/2": [-452, 59, 67, 70, 79, 81, 84, 104, 122, 138, 143, 152, 154, 172, 177, 194, 208, 243, 253, 274, 290, 295, 302, 363, 389, 437, 440, 475, 478, 666]}, "(0, ζ, 0)": {"ζ = 0": [0, 0, 0, 36, 38, 95, 100, 101, 103, 108, 116, 161, 180, 183, 190, 199, 207, 237, 259, 263, 266, 324, 328, 340, 413, 415, 425, 506, 507, 702], "ζ = 1/4*": [-229, 43, 46, 70, 77, 88, 89, 93, 100, 112, 114, 119, 169, 182, 192, 199, 225, 229, 250, 259, 263, 316, 320, 337, 374, 421, 425, 496, 498, 685], "ζ = 1/2": [-455, 55, 70, 77, 77, 78, 85, 108, 121, 130, 132, 153, 154, 179, 179, 191, 208, 240, 259, 278, 287, 292, 302, 366, 388, 437, 440, 476, 479, 666]}, "(0, 0, ζ)": {"ζ = 0": [0, 0, 0, 36, 38, 95, 100, 101, 103, 108, 116, 161, 180, 183, 190, 199, 207, 237, 259, 263, 266, 324, 328, 340, 413, 415, 425, 506, 507, 702], "ζ = 1/4*": [-67, 47, 48, 83, 83, 89, 92, 99, 100, 116, 119, 135, 184, 189, 194, 208, 215, 231, 241, 260, 261, 315, 316, 360, 362, 405, 408, 481, 504, 692], "ζ = 1/3*": [-101, 61, 62, 79, 79, 85, 99, 99, 102, 132, 139, 141, 177, 194, 196, 212, 220, 230, 243, 264, 266, 308, 309, 371, 374, 407, 409, 456, 505, 693], "ζ = 1/2": [-40, 69, 70, 77, 77, 78, 99, 100, 110, 111, 160, 162, 177, 206, 206, 216, 225, 245, 264, 274, 286, 297, 298, 378, 380, 411, 413, 420, 509, 698]}}, "density_of_states": {"bin_width_cm-1": 40, "percent_of_modes": [1, 12, 15, 9, 10, 9, 9, 8, 3, 4, 6, 3, 4, 0, 0, 0, 1, 3], "percent_imaginary": 3.2}, "mean_frequency_cm-1": null, "zero_point_energy_meV_per_atom": null, "vibrational_entropy_J_per_K_mol_atoms": null, "isochoric_heat_capacity_J_per_K_mol_atoms": null}, "ground_state": {"method": "r²SCAN", "program": "our DFT code", "energy_above_hull_meV_per_atom": 56, "magnetic_order": "none"}, "notes_on_the_results": {"notes": ["For the interpolation, each force constant is shared among its pair's periodic images, with weights that fall as the seventh power of their distance, and the shares are then adjusted to meet Born and Huang's conditions of rotational invariance and zero stress. That leaves the modes at the superlattice's own wavevectors as they were calculated.", "The imaginary modes weren't calculated again with more k-points, although too few can make one where the bands are steep.", "There are imaginary modes at 5 of the 8 wavevectors that were calculated. The lowest calculated mode is 455i cm⁻¹ at q = (0, 1/2, 0). It has 96% of its kinetic energy on O. O moves furthest. So the crystal, as calculated, would distort at 0 K.", "The sums over the modes don't count as values, since they need every mode to be real. With every imaginary mode, which is 3.2% of all, taken as a real one of the same size, the sums over the zone give a mean frequency of 239 cm⁻¹, a zero-point energy of 44.5 meV per atom, and at 298 K an entropy of 28.4 and a heat capacity of 21.8 J/(K·mol of atoms). The lowest gap in the spectrum runs from 510 to 666 cm⁻¹.", "It's calculated as a metal, without LO–TO splitting, so if the real crystal has a gap, the top of each band of modes may be too low.", "The dispersion's lines are in the reciprocal axes of the conventional cell, and run from Γ up to the wave that doubles the primitive cell. A point with * is interpolated, which is least sure for the lowest branches, and can make a real mode imaginary, or an imaginary one real.", "The remaining notes are on the crystal's structure and ground state.", "By the formula's charges, its Bi has a partly filled s shell, so in the real crystal those ions may split into two valences and open a gap. In our tests BaBiO₃, SrBiO₃ and BiO₂ were metals with one Bi site, but had gaps in lower forms with two."]}, "run_times": {"this_property": ["Our DFT code, r²SCAN single point, 151 runs: from 9 s (10 atoms, 384 k-points) to 41 s (20 atoms, 192 k-points) on 16 vCPUs (AMD EPYC), summing to 61 min.", "phonopy, phonon spectrum and thermal properties from given force constants (10 atoms): 2 s on 4 vCPUs (AMD EPYC).", "phonopy, phonon spectrum and thermal properties from given force constants (10 atoms): 6 s on 1 vCPU (Intel Xeon).", "phonopy, phonon density of states from given force constants (10 atoms): 2 s on 1 vCPU (Intel Xeon).", "phonopy, phonon dispersion from given force constants (10 atoms): 1 s on 1 vCPU (Intel Xeon).", "Together these used 16 vCPU-hours."]}}